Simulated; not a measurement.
{"formula": "Rb2Ni(SO4)2·6H2O", "space_group": "P2_1/c", "property": "lattice thermal conductivity", "of": {"temperature_K": 600}, "method": {"name": "the phonons' Boltzmann equation with three-phonon, four-phonon and isotope scattering but none by spins, and wave-like tunnelling between branches, on forces from r²SCAN+U", "program": "The DFT code, phono3py 4.13 and FourPhonon 1.3, with our own scripts for the force constants", "known_error": "In our tests near 300 K, some in PBEsol, crystals that were too anharmonic for this method or had imaginary modes came out at 0.3 to 4 times the measured value."}, "notes": ["The forces are those of the ferromagnetic state that was calculated, at 0 K. Heat that the spins carry is left out, and so is their scattering of phonons. That scattering would lower the lattice's part, above all where the spins are disordered. In our test at 300 K, MnF₂, MnO and MnTe, and NiO and Fe₂O₃ with a U, came out at 0.7 to 1.4 times their measured conductivities, but Cr₂O₃ at 3.4 times.", "Wavevectors q are in the reciprocal axes of the conventional cell.", "The remaining notes are on the crystal's structure and ground state.", "In our tests on oxides of divalent Mn or Ni, the gap in r²SCAN with a U was mostly too narrow, by up to 1.8 eV.", "r²SCAN+U can choose the wrong magnetic order, or give one to a crystal that really has none."], "caution": "Some of these results are doubtful; see the notes after them.", "structure": {"cell": {"a": 6.234, "b": 12.349, "c": 9.077, "beta": 105.95}, "sites": [["Rb", "4e", 0.3477, 0.1513, 0.633], ["Ni", "2a", 0, 0, 0], ["H", "4e", 0.009, 0.6856, 0.645], ["H", "4e", 0.0731, 0.596, 0.772], ["H", "4e", 0.0855, 0.1254, 0.244], ["H", "4e", 0.3159, 0.0922, 0.2129], ["H", "4e", 0.3202, 0.6423, 0.5262], ["H", "4e", 0.3389, 0.557, 0.4046], ["S", "4e", 0.2702, 0.6376, 0.0958], ["O", "4e", 0.0247, 0.1108, 0.8315], ["O", "4e", 0.0576, 0.6761, 0.1222], ["O", "4e", 0.16, 0.1125, 0.1636], ["O", "4e", 0.2252, 0.571, 0.9554], ["O", "4e", 0.2993, 0.5648, 0.5014], ["O", "4e", 0.3944, 0.5704, 0.2278], ["O", "4e", 0.4109, 0.732, 0.0827]], "relaxed_in": "r²SCAN+U (U = 2.4 eV on Ni)", "starting_structure": "a measured one from the Crystallography Open Database"}, "values": {"conductivity_W_per_m_K": null}, "ground_state": {"method": "r²SCAN+U", "program": "dft", "energy_above_hull_meV_per_atom": 0, "magnetic_order": "ferromagnetic", "kind_of_order_is_decided_in_this_method": false}, "notes_on_the_results": {"notes": ["The conductivity isn't settled, since at 600 K the calculated widths of its phonons are on average 38.4% of their frequencies, counting none as over 100%, and we trust this perturbation theory only up to 8%. Without four-phonon scattering, whose calculated rates are unsure once they are so high, the mean width would be 9.2%. The fitted force constants give no imaginary phonon.", "The solution itself came to 1.66 W/(m K), as a mean over directions. That and the figures below may be far off, and count as no values. In our tests, crystals that were too anharmonic mostly came out at 0.4 to 0.9 times their measured conductivities, but CuI at 4 times. The force constants were fitted to the forces in 70 randomly displaced supercells, with Born charges found by perturbation theory with PBEsol+U, on the crystal as relaxed in that, with a U of 6.2 eV on Ni.", "By direction, the solution came to 1.46 W/(m K) along a, 1.68 along b and 1.88 along c, and its principal values are 1.42, 1.68 and 1.88. The lowest lies 1° from the normal to b and c.", "The heat capacity is 2.76 MJ/(m³ K). In displacements as large as classical thermal motion's, the cubic forces are 24% of the harmonic ones. The strongest bonds set that figure, which says little of a loosely held atom. Over all the modes, most of which carry little heat, the phonons' widths are on average 38.4% of their frequencies, and would be 9.2% without four-phonon scattering. Four-phonon collisions make 51% of the scattering of those that carry the heat.", "Half of the heat is carried by phonons below 37 cm⁻¹, and nine tenths below 193, in a spectrum that reaches 3505 and whose widest gap runs from 1683 to 3315. Half is carried by free paths of over 1.6 nm, in modes that hold 0.46% of the heat capacity. Half is carried by phonons that are faster than 1.6 km/s, and half by those that live longer than 0.97 ps. These medians follow whichever modes still carry the heat, so more scattering can raise them.", "By frequency, in steps of 50 cm⁻¹ from zero, the shares of the heat are 70, 11, 5, 5, 2, 2 and 1%, with 5% above 350. By branch, counted from the lowest at each wavevector, the first 6 carry 30, 15, 9, 4, 12 and 1%, and the other 180 together 29%.", "These are the 8 modes with the largest shares of the heat on this mesh of 75 wavevectors, each with its number of equivalent wavevectors, its frequency, speed and lifetime, and their joint share: branch 5 at q = (0, 1/3, 0), ×2, 39 cm⁻¹, 3.6 km/s, 1.6 ps, 7.6%; branch 1 at q = (0, 1/3, 0), ×2, 14 cm⁻¹, 1.6 km/s, 6.8 ps, 6.2%; branch 1 at q = (0, 1/3, 1/5), ×4, 23 cm⁻¹, 2.0 km/s, 2.5 ps, 5.9%; branch 2 at q = (1/5, 0, −1/5), ×2, 24 cm⁻¹, 2.0 km/s, 3.0 ps, 4.5%; branch 3 at q = (0, 0, 1/5), ×2, 30 cm⁻¹, 3.3 km/s, 1.3 ps, 3.7%; branch 1 at q = (1/5, 0, −1/5), ×2, 18 cm⁻¹, 1.5 km/s, 4.0 ps, 3.4%; branch 5 at q = (0, 1/3, 1/5), ×4, 43 cm⁻¹, 2.7 km/s, 0.60 ps, 2.6%; branch 1 at q = (1/5, 1/3, −1/5), ×4, 27 cm⁻¹, 1.6 km/s, 1.5 ps, 2.4%. The modes nearest Γ also stand for the longer waves that the mesh misses, so their shares, and those of the lowest frequencies, depend on the mesh. The four-phonon rates are sampled at random, so the lifetime and share of a mode that is scattered mostly that way can be far off.", "It would be 10% higher without four-phonon scattering, the same with one isotope of each element, and the same by relaxation times. Tunnelling between modes gives 95% of it, or 1.6 W/(m K), which is left out of the shares of the heat above. In grains of 100 nm, whose walls scatter every phonon, it is 1.66 W/(m K), or 100% as much. That includes 1.6 W/(m K) of tunnelling, which was calculated again with the walls' scattering added to the modes' widths. Of the heat in those grains, tunnelling aside, half is carried below 37 cm⁻¹ and nine tenths below 198, and the lowest three branches carry 54%. With tunnelling, the conductivity within such a grain is 1.46 W/(m K) along a, 1.68 along b and 1.88 along c. Tunnelling isn't calculated again for the mean values without four-phonon scattering and with one isotope of each element, but is held at 1.6 W/(m K).", "By the fitted force constants, the lowest optical mode at Γ is 37 cm⁻¹, moving the atoms mostly along a, with 42% of its kinetic energy on O, 32% on Rb, 13% on Ni and 12% on S; and the lowest mode of the waves that double the cell, at q = (0, 1/2, 0), is 21 cm⁻¹, moving the atoms mostly along a, with 41% of its kinetic energy on O, 34% on Rb, 12% on S and 11% on Ni. Under 40 cm⁻¹ the fit can be off by tens of cm⁻¹, and can hide a weak instability. A mode can be low because its atoms are heavy, so these shares needn't show which atom is held most loosely.", "At 600 K its phonons are strongly damped. Heat then also shifts their frequencies, which is left out, and can change the value by a third or more. The widths and the four-phonon share may be too high, and the conductivity too low, since the crystal has stiff bonds, with phonons up to 3505 cm⁻¹, and where such bonds swing, as in a molecular ion, this method can overstate four-phonon scattering. Hydrogen's zero-point motion is large, and its effect on the force constants is left out. In our test, r²SCAN gave LiH 1.5 times its measured conductivity, and NaH 3 times a pressed pellet's.", "A separate calculation of its harmonic spectrum, by frozen waves, found no imaginary mode at its own wavevectors.", "The remaining notes are on the crystal's structure and ground state.", "The magnetic order is undecided, since the lowest states are too close to rank with confidence."]}, "run_times": {"this_property": ["Drawing of randomly displaced supercells: 20 s on 4 vCPUs (Intel Xeon).", "r²SCAN+U single point, 74 runs (spin-polarised): from 13 s (186 atoms, 2 k-points) to 2.0 min (310 atoms, 2 k-points) on 16 vCPUs, summing to 68 min.", "PBEsol+U single point, 2 runs (62 atoms, spin-polarised): 21 s (20 k-points) and 50 s (63 k-points) on 16 vCPUs (Intel Xeon).", "PBEsol+U relaxation (62 atoms, 20 k-points, spin-polarised, 6 steps): 41 s on 16 vCPUs (Intel Xeon).", "PBEsol+U single point with band energies, 2 runs (62 atoms, 63 k-points, spin-polarised): 95 s (bands at 22 k-points) and 3.3 min (bands at 70 k-points) on 16 vCPUs (Intel Xeon).", "PBEsol+U DFPT permittivity and Born charges with their ground state (62 atoms, 20 k-points, further k-points of its own for the field's response, spin-polarised): 3.2 min on 16 vCPUs (Intel Xeon).", "phono3py and FourPhonon, phonon Boltzmann transport with three-phonon scattering and randomly sampled four-phonon processes, after a fit of force constants to given forces (62 atoms, 75 three-phonon q-points): 29 min on 32 vCPUs (Intel Xeon).", "Together these used 36 vCPU-hours."]}}